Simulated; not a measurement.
{"formula": "Gd3In5O12", "space_group": "Ia-3d", "property": "refractive index and optical absorption", "method": {"name": "r²SCAN by independent particles, moved to HSE06's gap, without excitons, local fields, phonons or spin–orbit coupling", "program": "dft", "known_error": "We have no test on magnets, and in our tests on 54 other crystals with direct gaps over 1.2 eV, it missed the refractive index measured below the gap by 3% on average."}, "notes": ["In a magnet one shift for all transitions is crude, and those within an ion's own shell, which colour many such crystals, are missing. r²SCAN misplaces the f levels of Gd, so the transitions from or to them are unreliable.", "Spin–orbit coupling, which is left out, may change the gap and this spectrum.", "The onsets share the error of HSE06's gap. In our tests on 31 oxides and halides of Zn, Cd, Ga, In, Ge, Sn or Sb, HSE06's gap was nearly always narrower than the measured one, by 0.55 eV on average.", "The remaining notes are on the crystal's structure and ground state.", "The gap of an oxide of Zn, Cd, In or tetravalent Sn in r²SCAN is often half the real one.", "r²SCAN can choose the wrong magnetic order, or give one to a crystal that really has none."], "caution": "The crystal's structure or ground state is in some doubt; see the notes after the results.", "values": {"refractive_index_at_long_wavelengths": 2.0, "electronic_permittivity": 3.98, "refractive_index_at_589_nm": 2.05, "abbe_number": 26, "onset_of_direct_absorption_at_1_per_μm_eV": 3.71, "onset_above_band_gap_eV": 0.32, "onset_of_direct_absorption_at_10_per_μm_eV": 4.39, "direct_absorption_at_589_nm_per_μm": 0, "efficiency_of_an_ideal_solar_cell_0.5_μm_thick_by_direct_absorption_percent": 0.5}, "structure": {"cell": {"a": 13.089}, "sites": [["Gd", "24c", 0.125, 0, 0.25], ["In", "16a", 0, 0, 0], ["In", "24d", 0.375, 0, 0.25], ["O", "96h", 0.0216, 0.0628, 0.6519]], "relaxed_in": "r²SCAN", "starting_structure": "a calculated one from the Alexandria database"}, "ground_state": {"method": "r²SCAN", "program": "dft", "energy_above_hull_meV_per_atom": 82, "magnetic_order": "ferromagnetic", "kind_of_order_is_decided_in_this_method": false}, "notes_on_the_results": {"notes": ["Every transition is moved up by 1.00 eV, which makes the least direct gap 3.40 eV, as in HSE06. That is also its band gap.", "The transition across r²SCAN's least direct gap, at Γ, is forbidden or nearly so: its Kane energy 2|p|²/m is under 0.01 eV. The first transition at that point whose mean Kane energy is 1 eV or more lies 0.29 eV higher.", "Direct absorption that is under 1 per μm, but can still matter in a thick piece, begins at the least direct gap of 3.40 eV.", "The remaining notes are on the crystal's structure and ground state.", "The magnetic order is undecided, since the lowest states are too close to rank with confidence.", "The gap depends on the order: in r²SCAN and on the same k-points, another state, with a net moment of 7.0 μB per formula unit, has a gap that is 0.06 eV wider."]}, "run_times": {"this_property": ["HSE06 single point (80 atoms, 2×2×2 k-mesh, spin-polarised): 1.7 min on 32 vCPUs (AMD EPYC).", "r²SCAN single point with independent-particle optics (80 atoms, 32 k-points, 806 bands, k·p interpolation between the k-points, spin-polarised): 7.3 min on 16 vCPUs (Intel Xeon).", "r²SCAN single point with independent-particle optics (80 atoms, 32 k-points, 1 k-point for the optics, 256 empty bands, spin-polarised): 8.2 min on 16 vCPUs (Intel Xeon).", "Together these used 5.1 vCPU-hours."]}}